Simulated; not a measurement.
{"formula": "Ag2Al2Te3S", "space_group": "C2", "property": "point defect", "of": {"defect": "S vacancy"}, "method": {"name": "HSE06 supercell at one k-point, with the atoms held where r²SCAN+rVV10 left them after a search in PBEsol, and corrected for its size", "program": "VASP 6.6.1, with our DFT code for the band gap and the permittivities, and pydefect 0.10.1 for the correction", "known_error": "Seven anion vacancies' levels were 0.5 eV from measured ones on average."}, "notes": ["Charges from +2 to −2 were calculated, in a supercell of 48 atoms whose images lie 11.5 Å apart. There, at one mean-value k-point, away from Γ, VASP relaxed 13 defect structures with PBEsol, and then, with r²SCAN+rVV10, the best at each charge that the defect held. A relaxation stops, often at its first step in the second functional, once it is predicted to gain under 4 meV more in the first or 8 meV in the second, and that gain is counted. One that runs out of steps may have up to 50 meV left. The size correction (after Kumagai and Oba) uses a static permittivity of 8.9 to 9.5 by axis.", "Only the nearest neighbours are listed, so longer bonds may be left out.", "The remaining notes are on the crystal's structure and ground state.", "r²SCAN+rVV10 puts Cu's and Ag's filled d levels too high, so such a compound's gap is typically 0.6 to 1.1 eV too narrow, and can close."], "caution": "Some of these results are doubtful; see the notes after them.", "values": {"host_band_gap_eV": 2.15, "stable_charges": [2, 0, -1, -2], "transition_levels": [{"charges": "+2/0", "above_valence_band_eV": 0.36, "below_conduction_band_eV": 1.8}, {"charges": "0/-1", "above_valence_band_eV": 1.61, "below_conduction_band_eV": 0.54}, {"charges": "-1/-2", "above_valence_band_eV": 2.0, "below_conduction_band_eV": 0.16}]}, "structure": {"cell": {"a": 12.931, "b": 6.252, "c": 6.12, "beta": 116.75}, "sites": [["Ag", "4c", 0.1121, 0, 0.8313], ["Al", "4c", 0.1183, 0.4647, 0.3849], ["Te", "2a", 0, 0.7032, 0], ["Te", "4c", 0.2476, 0.2207, 0.2635], ["S", "2b", 0, 0.2751, 0.5]], "relaxed_in": "r²SCAN+rVV10", "starting_structure": "a calculated one, made by putting other elements into a structure from the Materials Project or the Crystallography Open Database and relaxing it with the learned potential PET-OMat"}, "ground_state": {"method": "r²SCAN+rVV10", "program": "our DFT code", "energy_above_hull_meV_per_atom": 37, "magnetic_order": "none"}, "notes_on_the_results": {"notes": ["VASP then ran HSE06 on five of the defect's structures and on the perfect cell, with the atoms held. Those are the states that were stable in r²SCAN or might become so, and the hybrid hasn't tested any other charge. The valence-band top is the perfect cell's highest level, moved by r²SCAN's step from its k-point to the true top, and the gap of 2.2 eV is HSE06's by our DFT code. These values leave out spin–orbit coupling, which narrows the ground state's gap by 0.09 eV.", "As the Fermi level rises through the gap, the defect's charge goes from +2 to 0, then −1, then −2. (+2/0) lies 0.36 eV above the valence-band top and 1.80 eV below the conduction-band bottom. It takes more than one electron at once (negative U), and there the charge +1 lies 1.06 eV higher. (0/−1) lies 1.61 eV above the valence-band top and 0.54 eV below the conduction-band bottom. (−1/−2) lies 2.00 eV above the valence-band top and 0.16 eV below the conduction-band bottom.", "Counting from the valence-band top, the study from r²SCAN+rVV10's energies, in the same gap, has (+2/0) at 0.18 eV; (0/−1) at 1.62 eV; (−1/−2) at 2.03 eV.", "At a charge of +2, one Al atom nearby moves 1.2 Å away from the site, and then has 3 Te at 2.52 to 2.57 Å and 1 Ag at 2.79 Å, while one other Al atom moves 1.2 Å away from the site. At a charge of 0, one Ag atom nearby moves 1.1 Å towards the site, and then has 1 Ag at 2.70 Å, 2 Al at 2.79 to 2.91 Å and 2 Te at 2.92 to 3.04 Å, while one other Ag atom moves 1.1 Å towards the site. At a charge of −1, with one unpaired electron and 71% of the atoms' spin on two Al, two Te and two Ag, one Ag atom nearby moves 1.2 Å towards the site, and then has 1 Ag at 2.68 Å, 2 Al at 2.69 to 2.85 Å and 2 Te at 2.91 to 3.15 Å, while one other Ag atom moves 1.1 Å towards the site. At a charge of −2, one Ag atom nearby moves 1.2 Å towards the site, and then has 1 Ag at 2.66 Å, 2 Al at 2.67 to 2.75 Å and 1 Te at 2.90 Å, while one other Ag atom moves 1.2 Å towards the site.", "That near the conduction-band bottom, and at so high a charge, (−1/−2) may not lie in the gap at all, given the error of the correction for the cell's size."]}, "run_times": {"this_property": ["Our DFT code, r²SCAN single point, 2 runs (8 atoms): 8 s (48 k-points) and 11 s (180 k-points) on 4 vCPUs.", "Our DFT code, r²SCAN single point with band energies, 3 runs (8 atoms): from 8 s (48 k-points, bands at 5 k-points) to 20 s (48 k-points, bands at 106 k-points) on 4 vCPUs, summing to 36 s.", "Our DFT code, HSE06 single point with band energies (8 atoms, 50 k-points, bands at 4 k-points): 2.2 min on 16 vCPUs (AMD EPYC).", "Our DFT code, r²SCAN DFPT Γ-point phonons, permittivity and Born charges with their ground state (8 atoms, 72 k-points, further k-points of its own for the field's response): 76 s on 16 vCPUs (Intel Xeon).", "pydefect, finite-size charge corrections, 18 runs: 1 to 3 s each on 4 vCPUs, summing to 39 s.", "Its runs, timed or not, include those on the perfect crystal, and the semilocal search for the defect's structures."]}}